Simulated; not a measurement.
{"formula": "Ag4Ga", "space_group": "I4/m", "property": "orbital make-up of the electronic states", "method": {"name": "r²SCAN, with Löwdin's projections of the states", "program": "our DFT code", "known_error": "In our tests on 61 crystals, our DFT code and VASP agreed within 0.05 eV on a centre and 1 point on a share nine times in ten, but another choice of orbitals often changes a share by 10 to 60% of itself, and typically moves a centre by 0.1 eV, or by 0.3 for an early metal's d and 0.7 for a metal's p."}, "notes": ["Our DFT code projects the states on free atoms' orbitals, made orthogonal by Löwdin's method, and our own script averages over energy, so counts and shares are approximate.", "A shell's centre is the mean energy of the middle 80% of its filled states, over all its element's atoms, and its marks are the means around their 10% and 90% points. Its count includes its share of the bonds, so a formally empty shell has one too.", "Energies are from the Fermi level, and states are counted down to −12 eV, or −17 for Ga 4s and Ga 4p. A shell may have gaps between its marks, so its centre is a mean and needn't be a level. Weight in a distant band can pull a mark far out, and the centre too.", "Densities of states are of both spins, and are converged to about 5%, except beside narrow peaks and in dips. Those at the Fermi level are averaged over about 0.1 eV, so beside a steep edge they take in its tail."], "caution": "Some of these results are doubtful; see the notes after them.", "structure": {"cell": {"a": 6.418, "c": 4.132}, "sites": [["Ag", "8h", 0.1993, 0.3939, 0], ["Ga", "2a", 0, 0, 0]], "relaxed_in": "r²SCAN", "starting_structure": "a calculated one from the Alexandria database"}, "values": {"filled_shells": {"Ag 4d": {"electrons_per_atom": 9.8, "centre_eV": -4.99, "lower_mark_eV": -6.3, "upper_mark_eV": -3.7}, "Ga 4s": {"electrons_per_atom": 1.5, "centre_eV": -6.29, "lower_mark_eV": -8.6, "upper_mark_eV": -1.1}, "Ga 4p": {"electrons_per_atom": 2.6, "centre_eV": -3.28, "lower_mark_eV": -6.4, "upper_mark_eV": -0.5}}, "states_at_the_fermi_level_per_eV_per_atom": 0.27, "mean_states_per_eV_per_atom_in_ranges_from_the_fermi_level": {"−1.5 to 0 eV": 0.29, "−0.3 to 0 eV": 0.29, "0 to 0.3 eV": 0.25, "0 to 1.5 eV": 0.25}, "shares_at_the_fermi_level_percent": {"Ga 4p": 38, "Ag 4d": 14, "Ga 4s": 9, "the rest": 40}, "states_at_the_fermi_level_per_eV_per_atom_of_its_element": {"Ag 4d": 0.046, "Ga 4s": 0.12, "Ga 4p": 0.51}}, "ground_state": {"method": "r²SCAN", "program": "our DFT code", "energy_above_hull_meV_per_atom": 22, "magnetic_order": "none"}, "notes_on_the_results": {"notes": ["Within 1.5 eV of the Fermi level the density of states, per eV and atom and averaged over about 0.1 eV, is highest (0.30) at the lower end of that range. Within 1.5 eV of the Fermi level it is lowest (0.24) at +0.75 eV.", "The rest of the states lies in shells that aren't named, such as most elements' outer s, or in no orbital, as between the atoms. At the Fermi level it is so large that the named shells are a poor description. Most metals' empty p shells aren't projected on, so their neighbours' counts and shares take in part of that weight."]}, "run_times": {"this_property": ["Our DFT code, r²SCAN single point with density of states (5 atoms, 10×10×10 k-mesh, 19×19×19 k-mesh for the density of states): 18 s on 16 vCPUs (AMD EPYC)."]}}